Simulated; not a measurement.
{"formula": "ScCoB4", "space_group": "Pbam", "property": "electric field gradients and quadrupole couplings", "method": {"name": "r²SCAN", "program": "dft", "known_error": "In our tests on 74 crystals, 83 quadrupole couplings of various elements lay typically 10% from the measured ones, and within 25% four times in five, though small ones can be far off."}, "notes": ["The gradients are for atoms at rest. Vzz is the tensor's principal value of largest size. A coupling is the size of eQVzz/h, for the isotope's tabulated quadrupole moment Q (Stone, IAEA, INDC(NDS)-0833, 2021). A site's number counts its element's sites in the structure's order."], "caution": "Some of these results are doubtful; see the notes after them.", "structure": {"cell": {"a": 5.757, "b": 11.142, "c": 3.204}, "sites": [["Sc", "4g", 0.13, 0.1497, 0], ["Co", "4g", 0.1363, 0.41, 0], ["B", "4h", 0.0215, 0.6936, 0.5], ["B", "4h", 0.1133, 0.5477, 0.5], ["B", "4h", 0.1353, 0.9684, 0.5], ["B", "4h", 0.2115, 0.814, 0.5]], "relaxed_in": "r²SCAN", "starting_structure": "a calculated one from the Materials Project"}, "values": {"sites": {"Sc": {"Vzz_1e21_V_per_m2": -0.62, "asymmetry": 0.63, "isotope": "45Sc", "quadrupole_coupling_size_MHz": 3.3, "highest_NQR_line_MHz": 0.677}, "Co": {"Vzz_1e21_V_per_m2": 3.97, "asymmetry": 0.55, "isotope": "59Co", "quadrupole_coupling_size_MHz": 40.3, "highest_NQR_line_MHz": 8.37}, "B1": {"Vzz_1e21_V_per_m2": 0.8, "asymmetry": 0.67, "Vzz_axis": "along c", "isotope": "11B", "quadrupole_coupling_size_MHz": 0.787, "highest_NQR_line_MHz": 0.422}, "B2": {"Vzz_1e21_V_per_m2": 0.98, "asymmetry": 0.29, "Vzz_axis": "along c", "isotope": "11B", "quadrupole_coupling_size_MHz": 0.96, "highest_NQR_line_MHz": 0.486}, "B3": {"Vzz_1e21_V_per_m2": 0.89, "asymmetry": 0.69, "Vzz_axis": "along c", "isotope": "11B", "quadrupole_coupling_size_MHz": 0.87, "highest_NQR_line_MHz": 0.468}, "B4": {"Vzz_1e21_V_per_m2": -0.62, "asymmetry": 0.98, "isotope": "11B", "quadrupole_coupling_size_MHz": 0.609, "highest_NQR_line_MHz": 0.35}}}, "ground_state": {"method": "r²SCAN", "program": "dft", "energy_above_hull_meV_per_atom": 0, "magnetic_order": "none"}, "notes_on_the_results": {"notes": ["By Löwdin's projections, B1's p orbital along the axis of Vzz holds 0.88 electrons, and the two across it 0.90 each on average; B2's p orbital along the axis of Vzz holds 0.89 electrons, and the two across it 0.90 each on average; B3's p orbital along the axis of Vzz holds 0.88 electrons, and the two across it 0.90 each on average. These counts move charge from anions to cations, so they compare only between sites with like neighbours, and to about 0.03 electron. In our tests an imbalance of under 0.2 electron followed the gradient poorly.", "At Sc and Co, a coarser mesh of k-points may change the gradient by up to a quarter, or by 0.04 × 10²¹ V/m² where it is small.", "Where the asymmetry is near 1, Vzz's sign and axis say little."]}, "run_times": {"this_property": ["r²SCAN single point with electric field gradients, 2 runs (24 atoms): 10 s (396 k-points) and 19 s (896 k-points) on 16 vCPUs (AMD EPYC).", "r²SCAN single point (24 atoms, 396 k-points): 14 s on 16 vCPUs (AMD EPYC).", "Together these used 11 vCPU-minutes."]}}